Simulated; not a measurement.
{"formula": "AgVP2S6", "space_group": "P2/c", "property": "surface energy and band edges", "of": {"face": "(1 1 0)", "termination": "half a plane of S, with S at 1.16 Å, Ag at 1.35 Å, P at 1.45 Å, half a plane of S at 2.06 Å and S at 2.94 Å beneath it as cut"}, "method": {"name": "r²SCAN+rVV10 on a slab, with HSE06 for the band edges that are marked so", "program": "dft", "known_error": "Magnets with a gap are untested, and on ten faces of other crystals ionisation energies were on average 0.8 eV too low in r²SCAN and 0.4 eV off in HSE06, and up to 1.7 and 1.1 too low."}, "notes": ["The slab was started in the crystal's magnetic order, and no other was tried at the face.", "Layers, chains or molecules can stay where the learned potential left them, with forces under the limit, so the outer atoms' moves are unsure.", "The moments are sizes, for each element's outermost atoms, however deep those lie. Each is within a sphere whose radius is about 0.4 of its atom's shortest bond, so a change in that bond at the face changes the value by that alone.", "The cut isn't flat, but goes round some atoms.", "The cut breaks 5.4 Ag–S (2.69 Å) and 2.7 Ag–Ag (3.26 Å) bonds per nm², for the two new faces together.", "The slab's atoms weren't shaken in DFT, so any distortion that orders the orbitals at the face may have been missed. In our tests with a U on six faces whose ions have a choice of orbitals, shaking lowered two surface energies, by 12 and 23%.", "The slab is bare and stoichiometric. A learned potential (PET-OMat) chose its cut and starting positions, from which r²SCAN+rVV10 relaxed it, with its middle held. A reconstruction may have been missed.", "The remaining notes are on the crystal's structure and ground state.", "Without a U, the gap in r²SCAN+rVV10 of a compound with moments on an open d shell can be several times too narrow.", "r²SCAN+rVV10 can choose the wrong magnetic order, or give one to a crystal that really has none."], "caution": "The crystal's structure or ground state is in some doubt; see the notes after the results.", "values": {"surface_energy_J_per_m2": 0.29, "ionisation_energy_eV": 5.98, "electron_affinity_eV": 5.53, "ionisation_energy_hse06_eV": 6.44, "electron_affinity_hse06_eV": 4.91, "gap_at_face_eV": 0.45, "tensile_surface_stress_averaged_over_directions_N_per_m": 0.1, "outer_atoms_move_out_from_slab_middle_A": {"S": -0.08}, "moment_within_spheres_of_topmost_atoms_μB": {"V": 1.7}, "their_moment_within_spheres_in_the_crystal_μB": {"V": 1.63}}, "structure": {"cell": {"a": 6.768, "b": 10.647, "c": 5.929, "beta": 106.64}, "sites": [["Ag", "2e", 0, 0.0642, 0.25], ["V", "2e", 0, 0.4183, 0.25], ["P", "4g", 0.1705, 0.2529, 0.8004], ["S", "4g", 0.2284, 0.421, 0.9911], ["S", "4g", 0.2402, 0.2694, 0.4883], ["S", "4g", 0.2826, 0.1023, 0.9852]], "relaxed_in": "r²SCAN+rVV10", "starting_structure": "a measured one from the Crystallography Open Database", "slab": {"atoms": 60, "thickness_A": 16.6, "surface_cell": {"a": 5.93, "b": 12.62, "gamma": 98.8}}}, "ground_state": {"method": "r²SCAN+rVV10", "program": "dft", "energy_above_hull_meV_per_atom": 0, "magnetic_order": "antiferromagnetic"}, "notes_on_the_results": {"notes": ["The remaining notes are on the crystal's structure and ground state.", "Against the structure on which the magnetic orders were first compared, the lowest one's relaxation strains the crystal by up to 1.6% and shifts atoms by up to 0.13 Å."]}, "run_times": {"this_property": ["The learned potential PET-OMat, first guess at the structure, which DFT may not use (20 atoms): 9 s on 4 vCPUs (AMD EPYC).", "The learned potential PET-OMat, screening and relaxations of candidate slabs, 4 runs: from 83 s (at most 96 atoms, 1 face) to 8.8 min (at most 96 atoms, 14 faces) on 16 vCPUs (AMD EPYC), summing to 18 min.", "r²SCAN+rVV10 relaxation in a fixed cell, 6 runs (spin-polarised, cell with vacuum): from 79 s (40 atoms, 12 k-points, 5 steps) to 2.1 min (60 atoms, 8 k-points, 5 steps) on 16 vCPUs (AMD EPYC), summing to 10 min.", "r²SCAN+rVV10 single point, 12 runs (spin-polarised): from 27 s (40 atoms, 6 k-points, cell with vacuum) to 2.2 min (60 atoms, 15 k-points, cell with vacuum) on 16 vCPUs (AMD EPYC), summing to 11 min.", "r²SCAN+rVV10 single point with band energies, 5 runs (spin-polarised): from 18 s (20 atoms, 18 k-points, bands at 1 k-point) to 4.1 min (60 atoms, 15 k-points, bands at 22 k-points, cell with vacuum) on 16 vCPUs (AMD EPYC), summing to 11 min.", "HSE06 single point with band energies (20 atoms, 18 k-points, bands at 5 k-points, spin-polarised): 1.8 min on 16 vCPUs (AMD EPYC).", "HSE06 single point, 3 runs (40 atoms, spin-polarised, cell with vacuum): from 26 min to 55 min (both of those: 6 k-points) on 16 vCPUs (AMD EPYC), summing to 2.1 h.", "Together these used 48 vCPU-hours.", "These runs were for 3 cuts of its faces together."]}}